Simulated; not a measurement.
{"formula": "CuZn2GaSe4", "space_group": "I-42m", "property": "point defect", "of": {"defect": "Zn on Ga's site"}, "method": {"name": "r²SCAN supercell at one k-point, searched from several starting structures in PBEsol, corrected for its size, and set against HSE06's band edges", "program": "VASP 6.6.1, with our DFT code for the band edges and the permittivity, and pydefect 0.10.1 for the correction", "known_error": "This sort of defect wasn't checked systematically, but donors' levels deeper than 0.1 eV were 0.4 eV from measured ones on average, and anion vacancies' 0.6 eV; formation energies were 0.5 eV off for Schottky and Frenkel pairs, nearly all in halides, and a like calculation of neutral oxygen vacancies was 0.8 eV off."}, "notes": ["Charges from +1 to −1 were calculated, in a supercell of 48 atoms whose images lie 10.5 Å apart. There, at one mean-value k-point, away from Γ, VASP relaxed seven defect structures with PBEsol, and then, with r²SCAN, the best at each charge that the defect held. A relaxation stops, often at its first step in the second functional, once it is predicted to gain under 4 meV more in the first or 8 meV in the second, and that gain is counted. One that runs out of steps may have up to 50 meV left. The size correction (after Kumagai and Oba) uses a static permittivity of 10.3 to 10.5 by axis.", "Only the nearest neighbours are listed, so longer bonds may be left out.", "The remaining notes are on the crystal's structure and ground state.", "r²SCAN puts Cu's and Ag's filled d levels too high, so such a compound's gap is typically 0.6 to 1.1 eV too narrow, and can close."], "values": {"host_band_gap_eV": 1.8, "stable_charges": [0, -1], "transition_levels": [{"charges": "0/-1", "above_valence_band_eV": 0.06, "below_conduction_band_eV": 1.74, "kind": "shallow acceptor"}], "formation_energy_with_fermi_level_at_valence_band_top_eV": {"0": 0.91, "-1": 0.97}, "formation_energy_with_fermi_level_in_mid_gap_eV": 0.07, "growth_for_these_energies": {"favours_the_defect": "most", "chemical_potentials_from_elements_at_0_K_eV": {"Zn": -1.22, "Ga": -1.34}, "in_equilibrium_with": ["solid ZnSe from the Materials Project", "solid CuGaSe₂ from the Materials Project", "solid Cu₂GaSe₃ from OQMD"]}, "opposite_growth": {"chemical_potentials_from_elements_at_0_K_eV": {"Zn": -0.81, "Ga": -0.51}, "in_equilibrium_with": ["elemental Cu", "solid ZnSe from the Materials Project", "solid CuGaSe₂ from the Materials Project", "solid ZnGa₂Se₄ from the Materials Project"], "adds_to_formation_energy_eV": 0.42}}, "structure": {"cell": {"a": 5.641, "c": 11.197}, "sites": [["Cu", "2a", 0, 0, 0], ["Zn", "4d", 0, 0.5, 0.25], ["Ga", "2b", 0, 0, 0.5], ["Se", "8i", 0.2492, 0.2492, 0.1226]], "relaxed_in": "r²SCAN", "starting_structure": "a calculated one from the Materials Project"}, "ground_state": {"method": "r²SCAN", "program": "our DFT code", "energy_above_hull_meV_per_atom": 4, "magnetic_order": "none"}, "notes_on_the_results": {"notes": ["Aligned by the mean electrostatic potential, HSE06's valence-band top lies 0.55 eV below r²SCAN's, and its conduction-band bottom 0.22 eV above r²SCAN's, whose gap is 1.04 eV with the supercell's settings. Unless it is said below, a deep level stays put while those edges move, so its depth changes by that edge's shift.", "The level (0/−1) is shallow: no deeper state of its hole was found by a search that began in PBEsol, and a hydrogen-like model with a calculated band mass of 0.48 free-electron masses binds it by roughly 0.06 eV.", "At a charge of −1, it has 4 Se at 2.45 Å, where Ga had 4 Se at 2.43 Å.", "These energies put the crystal 4 meV per atom above its competing phases of other formulas, which is within the functional's error, so it is taken as level with them, which narrows the chemical potentials' range or fixes them.", "With the Fermi level less than 0.83 eV below the conduction-band bottom its energy is below zero, so it would form until it had pushed the Fermi level back."]}, "run_times": {"this_property": ["Our DFT code, r²SCAN single point (8 atoms, 75 k-points): 8 s on 4 vCPUs (Intel Xeon 6975P-C).", "Our DFT code, HSE06 single point (8 atoms, 75 k-points): 33 s on 16 vCPUs (AMD EPYC).", "Our DFT code, r²SCAN single point with band energies (8 atoms, 5×5×5 k-mesh, bands at 4 k-points): 11 s on 4 vCPUs (AMD EPYC).", "Our DFT code, r²SCAN DFPT Γ-point phonons, permittivity and Born charges with their ground state (8 atoms, 147 k-points, 8×8×8 k-mesh for the density and further k-points of its own for the field's response): 67 s on 16 vCPUs (AMD EPYC).", "pydefect, finite-size charge corrections, 6 runs: 2 s each on 4 vCPUs (AMD EPYC), summing to 12 s.", "Its runs, timed or not, include those on the perfect crystal, and any on an element, but not those behind its hull of competing phases."]}}